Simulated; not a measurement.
{"formula": "Ga2Te3", "space_group": "Imm2", "property": "infrared spectrum", "method": {"name": "r²SCAN+rVV10, from the harmonic vibrations at Γ and the Born charges, with the response to a field in r²SCAN", "program": "dft", "known_error": "In our tests of r²SCAN on 200 measured infrared and Raman lines of 41 crystals, half of the frequencies were within 1.6% and nine in ten within 7%, soft ones worst, but no intensity was compared with a measurement."}, "notes": ["By symmetry, the optical modes are 2A2, seen in Raman spectra alone; and 4A1 + 2B1 + 4B2, seen in both Raman and infrared spectra.", "Only a few kinds of bond are examined in naming a mode's motion, so it may also stretch others.", "The lines are at their harmonic, transverse frequencies. Stability away from Γ wasn't calculated. Intensities are areas, averaged over directions and for a mole of the formula as it's written. A relative one has the largest as 100, and is null where symmetry forbids the line. Brackets give the direction of the field that is absorbed. Only the main shares of the kinetic energy are given.", "The values leave out spin–orbit coupling.", "The remaining notes are on the crystal's structure and ground state.", "Without spin–orbit coupling, a narrow gap in r²SCAN+rVV10 of a compound of Sb, Te, Hg or Tl can be too wide as well as too narrow."], "structure": {"cell": {"a": 4.155, "b": 12.533, "c": 6.013}, "sites": [["Ga", "4d", 0, 0.1613, 0], ["Te", "2a", 0, 0, 0.2603], ["Te", "4d", 0, 0.3439, 0.2208]], "relaxed_in": "r²SCAN+rVV10", "starting_structure": "a calculated one from the Materials Project"}, "values": {"infrared_active_lines": 10, "strongest_line_cm-1": 171, "its_intensity_km_per_mol": 284, "total_intensity_km_per_mol": 823, "highest_polar_longitudinal_frequency_cm-1": 241, "lines": [{"frequency_cm-1": 33, "symmetry": "B1 (∥ a)", "relative_intensity": 1, "raman_active": true, "kinetic_energy": "Te 92%"}, {"frequency_cm-1": 62, "symmetry": "A2", "relative_intensity": null, "raman_active": true, "kinetic_energy": "Te 56%, Ga 44%"}, {"frequency_cm-1": 82, "symmetry": "B2 (∥ b)", "relative_intensity": 0, "raman_active": true, "kinetic_energy": "Te 76%, Ga 24%"}, {"frequency_cm-1": 93, "symmetry": "A1 (∥ c)", "relative_intensity": 3, "raman_active": true, "kinetic_energy": "Te 66%, Ga 34%"}, {"frequency_cm-1": 105, "symmetry": "A1 (∥ c)", "relative_intensity": 0, "raman_active": true, "kinetic_energy": "Te 97%"}, {"frequency_cm-1": 142, "symmetry": "B2 (∥ b)", "relative_intensity": 0, "raman_active": true, "kinetic_energy": "Te 99%"}, {"frequency_cm-1": 168, "symmetry": "A2", "relative_intensity": null, "raman_active": true, "kinetic_energy": "Ga 56%, Te 44%", "motion": "stretches Ga–Te"}, {"frequency_cm-1": 171, "symmetry": "B1 (∥ a)", "relative_intensity": 100, "raman_active": true, "kinetic_energy": "Ga 65%, Te 35%", "motion": "stretches Ga–Te"}, {"frequency_cm-1": 198, "symmetry": "A1 (∥ c)", "relative_intensity": 61, "raman_active": true, "kinetic_energy": "Ga 61%, Te 39%", "motion": "stretches Ga–Te"}, {"frequency_cm-1": 204, "symmetry": "B2 (∥ b)", "relative_intensity": 38, "raman_active": true, "kinetic_energy": "Ga 79%, Te 21%", "motion": "stretches Ga–Te"}, {"frequency_cm-1": 224, "symmetry": "B2 (∥ b)", "relative_intensity": 64, "raman_active": true, "kinetic_energy": "Ga 69%, Te 31%", "motion": "stretches Ga–Te"}, {"frequency_cm-1": 230, "symmetry": "A1 (∥ c)", "relative_intensity": 21, "raman_active": true, "kinetic_energy": "Ga 75%, Te 25%", "motion": "stretches Ga–Te"}]}, "ground_state": {"method": "r²SCAN+rVV10", "program": "dft", "energy_above_hull_meV_per_atom": 11, "magnetic_order": "none"}, "notes_on_the_results": {"notes": ["The Born charges, as means over directions and each element's atoms, are 2.57 for Ga and −1.72 for Te. A line's dipole needn't follow from the mean Born charges, since their principal values run from −2.51 to −0.60 for Te.", "The remaining notes are on the crystal's structure and ground state.", "The crystal lies 11 meV per atom above another structure of this formula, one from the Materials Project in space group Cc."]}, "run_times": {"this_property": ["r²SCAN+rVV10 finite-difference Γ-point phonons with their ground state (5 atoms, 243 k-points): 35 s on 16 vCPUs (AMD EPYC).", "r²SCAN DFPT permittivity and Born charges with their ground state (5 atoms, 243 k-points, further k-points of its own for the field's response): 45 s on 16 vCPUs (AMD EPYC).", "Together these used 21 vCPU-minutes."]}}